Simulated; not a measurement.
{"formula": "Ca4GdO(BO3)3", "space_group": "Cm", "property": "relaxed structure and ground state", "method": {"name": "r²SCANh", "program": "dft", "in_general": "The crystal is relaxed with density functional theory in a plane-wave PAW code, using r²SCANh, a hybrid of r²SCAN with a tenth of exact exchange, with spin. DFT starts from a learned potential's guess (PET-MAD or PET-OMat) where that lies near the starting structure, and from the starting structure too where the guess goes far. A few collinear magnetic orders are tried wherever a moment survives, and the relaxation keeps the starting symmetry unless such an order lowers it. All this is at 0 K, for perfectly ordered crystals, without zero-point energy, spin–orbit coupling, a Hubbard U or long-range dispersion forces. Here r²SCAN relaxes each crystal first and searches its magnetic orders. r²SCANh then relaxes it again on a coarser k-mesh, and its energy is corrected to the usual mesh by the change that r²SCAN shows between the two. That leaves an error of about 2 meV per atom in an insulator, and up to 20 in a metal. Where both functionals give a crystal no moments and a gap of over 0.15 eV, and r²SCAN shows that the coarser mesh displaces its structure, that is corrected in the same way."}, "structure": {"cell": {"a": 8.065, "b": 15.976, "c": 3.55, "beta": 101.32}, "sites": [["Ca", "4b", 0, 0.1127, 0], ["Ca", "4b", 0.1228, 0.3174, 0.3293], ["Gd", "2a", 0.3594, 0, 0.6731], ["B", "2a", 0.7342, 0, 0.3733], ["B", "4b", 0.3094, 0.1944, 0.7549], ["O", "2a", 0.1856, 0, 0.0926], ["O", "2a", 0.5601, 0, 0.277], ["O", "4b", 0.1523, 0.1718, 0.5574], ["O", "4b", 0.3201, 0.4254, 0.4212], ["O", "4b", 0.3279, 0.2689, 0.95], ["O", "4b", 0.4472, 0.143, 0.7527]], "relaxed_in": "r²SCANh", "starting_structure": "a measured one from the Crystallography Open Database", "before_relaxation": {"space_group": "Cm", "cell": {"a": 8.078, "b": 15.981, "c": 3.552, "beta": 101.26}, "sites": [["Ca", "4b", 0, 0.1127, 0], ["Ca", "4b", 0.1203, 0.3184, 0.3258], ["Gd", "2a", 0.3585, 0, 0.6737], ["B", "2a", 0.7347, 0, 0.3748], ["B", "4b", 0.3076, 0.1944, 0.7556], ["O", "2a", 0.1844, 0, 0.0949], ["O", "2a", 0.5609, 0, 0.2824], ["O", "4b", 0.151, 0.1724, 0.5591], ["O", "4b", 0.3196, 0.4254, 0.4227], ["O", "4b", 0.3275, 0.2684, 0.951], ["O", "4b", 0.4447, 0.143, 0.7518]]}}, "values": {"volume_Å3_per_atom": 12.46, "density_g_per_cm3": 3.78, "formation_energy_eV_per_atom": -3.232, "band_gap_eV": 5.94, "least_direct_gap_eV": 5.94, "magnetic_order": "antiferromagnetic", "net_spin_moment_μB_per_formula_unit": 0.0, "largest_atomic_spin_moment_μB": 6.86}, "measured": ["Measured at an unlisted temperature: a = 8.078 Å, b = 15.981 Å, c = 3.552 Å and β = 101.26° (Mougel et al., Journal of Materials Chemistry, 1998; COD 7209446). The relaxed volume is 0.3% smaller. In the measured cell, the relaxed fractional coordinates put every atom within 0.03 Å of its measured place."], "notes_on_the_results": {"notes": ["Relaxed Ca₄GdO(BO₃)₃: space group Cm, 18 atoms in the primitive cell, 12.46 Å³ per atom, 3.78 g/cm³", "Neighbours: Ca1 has 6 O at 2.32 to 2.37 Å [CaO₆ octahedron, angles 80 to 101°]. Ca2 has 7 O at 2.33 to 2.85 Å [1 more O at 2.96 Å]. Gd has 6 O at 2.24 to 2.42 Å [GdO₆ octahedron, angles 76 to 104°; 2 more O at 3.20 Å]. B1 and B2 have 3 O at 1.37 to 1.38 Å. O1 has 2 Gd at 2.24 and 2.25 Å and 2 Ca at 2.32 Å. O2 has 1 B at 1.38 Å and 2 Gd at 2.34 and 2.42 Å. O3 and O4 have 1 B at 1.37 Å and 3 Ca at 2.32 to 2.46 Å. O5 has 1 B at 1.37 Å and 4 Ca at 2.33 to 2.85 Å. O6 has 1 B at 1.38 Å, 2 Ca at 2.34 and 2.35 Å and 1 Gd at 2.39 Å. The shortest Ca–B distance is 2.74 Å, Ca–Ca 3.55 Å, Gd–Gd 3.55 Å and Ca–Gd 3.78 Å.", "Formation energy: −3.232 eV per atom, from fcc Ca (space group Fm-3m), ferromagnetic hcp Gd (space group P6_3/mmc), α-rhombohedral B (space group R-3m) and O₂ molecules.", "Magnetism: antiferromagnetic, with no net moment. Spins are opposed in all of the Gd–Gd pairs at 3.55 Å. The moments within atomic spheres, whose radii are about 0.4 of each atom's shortest bond and so grow with it, are Gd ±6.86 μB. r²SCAN searched the magnetic orders from six collinear starts, and its best with opposed spins was then relaxed in r²SCANh, as were parallel spins. In r²SCANh it lies 1.4 meV per Gd below them. In r²SCAN itself, the best order with opposed spins lies 2.0 meV per Gd below parallel spins.", "r²SCAN had relaxed the crystal to 12.50 Å³ per atom.", "Band gap (r²SCANh): 5.94 eV, direct. That is in the zone of the magnetic cell, which is twice as large as the crystal's primitive cell and folds its bands. On this structure r²SCAN's gap is 4.96 eV, and direct."]}, "run_times": {"this_calculation": ["r²SCAN single point, 6 runs (spin-polarised): from 29 s (18 atoms, 32 k-points, light settings) to 76 s (18 atoms, 48 k-points, light settings) on 4 vCPUs, summing to 5.0 min.", "r²SCAN single point, 10 runs (spin-polarised): from 10 s (36 atoms, 16 k-points, light settings) to 78 s (36 atoms, 90 k-points) on 16 vCPUs, summing to 5.2 min.", "r²SCAN relaxation (18 atoms, 48 k-points, spin-polarised, 7 steps): 54 s on 16 vCPUs (AMD EPYC).", "r²SCANh single point, 4 runs (spin-polarised): from 1.8 min (18 atoms, 18 k-points) to 5.7 min (36 atoms, 9 k-points) on 16 vCPUs, summing to 16 min.", "PBEsol+U single point, 2 runs (spin-polarised): 9 s (18 atoms, 10 k-points) and 12 s (36 atoms, 6 k-points) on 4 vCPUs (AMD EPYC).", "r²SCANh relaxation, 2 runs (spin-polarised, 5 steps): 7.0 min (18 atoms, 18 k-points) and 15 min (36 atoms, 9 k-points) on 16 vCPUs (Intel Xeon).", "r²SCAN single point with band energies, 2 runs (36 atoms, 90 k-points, spin-polarised): 1.8 min (bands at 27 k-points) and 3.6 min (bands at 66 k-points) on 16 vCPUs (Intel Xeon).", "r²SCANh single point with band energies (36 atoms, 12 k-points, bands at 2 k-points, spin-polarised): 5.6 min on 16 vCPUs (Intel Xeon).", "Together these used 15 vCPU-hours."]}}